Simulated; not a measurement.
{"material": "K₀.₅Na₀.₅NbO₃/SrZrO₃ on BaTiO₃(001)", "family": "junctions of perovskite oxides", "design": {"substrate": "BaTiO3", "face": "001", "first": "K0.5Na0.5NbO3", "second": "SrZrO3"}, "junction": "K₀.₅Na₀.₅NbO₃/SrZrO₃ on BaTiO₃(001)", "structure": "perovskite", "substrate": "BaTiO₃", "face": "(001)", "method": {"program": "dft", "version": "0.2.0 for most permittivities and relaxations of superlattices", "settings": "PAW at 520 eV. Each layer is relaxed in r²SCAN as a strained bulk crystal. Its band edges are those of a dielectric-dependent hybrid, which is PBE0 with its share of exact exchange set once to the inverse of the layer's electronic permittivity in r²SCAN. r²SCAN adds the shifts from a finer k-mesh and from spin–orbit coupling. The potentials at the atoms of an r²SCAN superlattice line up the two layers, whose middles are held while the interfaces relax, and the barriers are the mean of its two interfaces'."}, "check_against_measurements": {"summary": "The barrier for holes was compared with five measured junctions (Schafranek et al., 2011; Treske et al., 2015; Baniecki et al., 2017; Kim et al., 2019; Hoffmann et al., 2026), which are too few for a verdict. Two of the five are photoemission values that their authors think 0.3 and 0.4 eV too small, and two more junctions were left out since laboratories disagree. Its mean error was 0.58 eV in a value, more than the measured values' mean size of 0.34 eV, and 0.43 eV in a change between two junctions, which beats predicting no change (0.73 eV) only through one of the five. Two barriers calculated as 1.1 eV were measured as 0.16 and 0.30 eV, and one calculated as −0.54 eV as 0.15 eV. HSE06, which hadn't been chosen beforehand, did better on the same five, with 0.37 eV in a value and 0.16 eV in a change. The barrier for electrons did worse than predicting no change, with a mean error of 1.2 eV on six junctions, whose values were derived from valence offsets and gaps, or from tunnelling fits that their authors call underestimates (Kim et al., 2017 and 2019; Cho et al., 2021). Alloys and the gaps are unchecked.", "properties": {"barrier for holes": {"bar": "missed, with too few cases, an error in a change of 0.43 eV, against a bar of 0.35 and 0.73 for predicting no change, and an error in a value of 0.58 eV, against a bar of 0.17", "least_change_taken_as_resolved": "0.75 eV"}}, "failed": {"barrier for electrons": "an error in a change of 0.83 eV, against a bar of 0.13 and 0.27 for predicting no change"}}, "warnings": "An alloy is one small ordered cell, the interfaces are undoped, and the atoms don't vibrate. Whether a layer could be grown, or would relax its strain, separate or take another structure, is untested. Each bulk layer keeps a centre of inversion, so a ferroelectric is calculated unpolarised. The superlattice's free planes can polarise. In five junctions with a titanate, barring their moves in the plane changed the r²SCAN line-up by up to 0.05 eV. Relaxed in the DFT code's r²SCAN, eleven alloys' lattice constants lay from 0.1% below to 0.8% above the interpolated ones, so an alloy's strains can be out by that much. Two B cations in equal amounts are in rock-salt order, whose gap may be far from a random alloy's. The layers share an AO plane at one interface and a BO₂ plane at the other, and the barriers are the mean of the two. Those planes leave no charge even where the cations' valences differ, so any electron gas is left out.", "definitions": "The barrier for electrons is the second layer's conduction edge less the first's, and that for holes is the first's valence edge less the second's. Of the four methods, the last is the result, and the only one that the check against measurements speaks of. The substrate only sets the lattice in the plane. Strain is positive under tension, against a lattice that in an alloy is interpolated linearly between calculated ones.", "barriers_from_the_first_layer_into_the_second_eV": {"r²SCAN": {"electrons": 2.168, "holes": 0.15}, "HSE06": {"electrons": 2.26, "holes": 0.228}, "dielectric-dependent hybrid": {"electrons": 2.402, "holes": 0.544}, "that hybrid with spin–orbit coupling": {"electrons": 2.42, "holes": 0.525}}, "calculated_alignment": "straddling (type I)", "layers": [{"material": "K₀.₅Na₀.₅NbO₃", "is_an_ordered_model_of_an_alloy": true, "strains_along_the_cell_vectors_in_the_plane_percent": [1.38, 1.38], "principal_strains_in_the_plane_percent": [1.38, 1.38], "strain_along_the_growth_percent": 0.6, "mean_bonds_A": {"Nb–O": 1.992}, "mean_B_O_B_angles_degrees": {"in the plane": 179.0, "across the plane": 180.0}, "electronic_permittivity_r2scan": 5.62, "share_of_exact_exchange": 0.178, "orbitals_of_the_edges_r2scan": {"valence": {"O 2p": 1.0}, "conduction": {"Nb 4d": 0.999}}, "gap_eV": {"r²SCAN": 1.978, "HSE06": 2.86, "dielectric-dependent hybrid": 2.998, "that hybrid with spin–orbit coupling": 2.956}, "structure_before_relaxing_A": {"symbols": ["O", "O", "O", "O", "O", "O", "O", "O", "O", "O", "O", "O", "Nb", "Nb", "Nb", "Nb", "K", "Na", "K", "Na"], "cell": [[5.649, 0.0, 0.0], [0.0, 5.649, 0.0], [0.0, 0.0, 7.815377]], "positions": [[1.271025, 1.553475, -0.195384], [4.095525, 1.271025, 0.195384], [1.553475, 4.377975, -0.195384], [4.377975, 4.095525, 0.195384], [0.28245, 0.0, 1.953844], [2.54205, 2.8245, 1.953844], [1.271025, 1.553475, 4.103073], [4.095525, 1.271025, 3.712304], [1.553475, 4.377975, 4.103073], [4.377975, 4.095525, 3.712304], [-0.28245, 0.0, 5.861533], [3.10695, 2.8245, 5.861533], [0.0, 0.0, 0.0], [2.8245, 2.8245, 0.0], [0.0, 0.0, 3.907689], [2.8245, 2.8245, 3.907689], [2.8245, 0.0, 1.953844], [0.0, 2.8245, 1.953844], [2.8245, 0.0, 5.861533], [0.0, 2.8245, 5.861533]]}, "structure_after_relaxing_A": {"symbols": ["O", "O", "O", "O", "O", "O", "O", "O", "O", "O", "O", "O", "Nb", "Nb", "Nb", "Nb", "K", "Na", "K", "Na"], "cell": [[5.649, 0.0, 0.0], [0.0, 5.649, 0.0], [0.0, 0.0, 7.927607]], "positions": [[1.400208, 1.424275, 7.927569], [4.249353, 1.424836, 6.3e-05], [1.399647, 4.224164, 7.927544], [4.248792, 4.224725, 3.8e-05], [0.000103, -0.000294, 1.981902], [2.824524, 2.824772, 1.981902], [1.400208, 1.424275, 3.963841], [4.249353, 1.424836, 3.96374], [1.399647, 4.224164, 3.963867], [4.248792, 4.224725, 3.963766], [5.648897, 0.000294, 5.945705], [2.824476, 2.824228, 5.945705], [0.0, 0.0, 0.0], [2.8245, 2.8245, 0.0], [0.0, 0.0, 3.963804], [2.8245, 2.8245, 3.963804], [2.824548, 3.3e-05, 1.981902], [0.000844, 2.824302, 1.981902], [2.824452, -3.3e-05, 5.945705], [-0.000844, 2.824698, 5.945705]]}}, {"material": "SrZrO₃", "is_an_ordered_model_of_an_alloy": false, "strains_along_the_cell_vectors_in_the_plane_percent": [-2.8, -2.8], "principal_strains_in_the_plane_percent": [-2.8, -2.8], "strain_along_the_growth_percent": 2.84, "mean_bonds_A": {"Zr–O": 2.081}, "mean_B_O_B_angles_degrees": {"in the plane": 150.9, "across the plane": 174.3}, "electronic_permittivity_r2scan": 4.27, "share_of_exact_exchange": 0.234, "orbitals_of_the_edges_r2scan": {"valence": {"O 2p": 0.988, "Zr 4p": 0.011}, "conduction": {"O 2p": 0.036, "Zr 4d": 0.959}}, "gap_eV": {"r²SCAN": 4.296, "HSE06": 5.347, "dielectric-dependent hybrid": 5.943, "that hybrid with spin–orbit coupling": 5.901}, "structure_before_relaxing_A": {"symbols": ["O", "O", "O", "O", "O", "O", "O", "O", "O", "O", "O", "O", "Zr", "Zr", "Zr", "Zr", "Sr", "Sr", "Sr", "Sr"], "cell": [[5.649, 0.0, 0.0], [0.0, 5.649, 0.0], [0.0, 0.0, 8.361501]], "positions": [[1.271025, 1.553475, -0.209022], [4.095525, 1.271025, 0.209022], [1.553475, 4.377975, -0.209022], [4.377975, 4.095525, 0.209022], [0.28247, 0.0, 2.090375], [2.54203, 2.8245, 2.090375], [1.553475, 1.271025, 4.389773], [4.377975, 1.553475, 3.971728], [1.271025, 4.095525, 4.389773], [4.095525, 4.377975, 3.971728], [-0.28247, 0.0, 6.271126], [3.10697, 2.8245, 6.271126], [0.0, 0.0, 0.0], [2.8245, 2.8245, 0.0], [0.0, 0.0, 4.18075], [2.8245, 2.8245, 4.18075], [2.8245, 0.0, 2.090375], [0.0, 2.8245, 2.090375], [2.8245, 0.0, 6.271126], [0.0, 2.8245, 6.271126]]}, "structure_after_relaxing_A": {"symbols": ["O", "O", "O", "O", "O", "O", "O", "O", "O", "O", "O", "O", "Zr", "Zr", "Zr", "Zr", "Sr", "Sr", "Sr", "Sr"], "cell": [[5.649, 0.0, 0.0], [0.0, 5.649, 0.0], [0.0, -0.017102, 8.453179]], "positions": [[1.048675, 1.758826, 8.388068], [3.873175, 1.048572, 0.06511], [1.775825, 4.583326, 8.388068], [4.600325, 3.873072, 0.06511], [0.105214, -0.004276, 2.113295], [2.719286, 2.820224, 2.113295], [1.775825, 1.040021, 4.2917], [4.600325, 1.767377, 4.161479], [1.048675, 3.864521, 4.2917], [3.873175, 4.591877, 4.161479], [5.543786, -0.012827, 6.339884], [2.929714, 2.811673, 6.339884], [-0.0, 0.0, -0.0], [2.8245, 2.8245, -0.0], [-0.0, -0.008551, 4.226589], [2.8245, 2.815949, 4.226589], [2.801617, -0.004276, 2.113295], [0.022883, 2.820224, 2.113295], [2.847383, -0.012827, 6.339884], [-0.022883, 2.811673, 6.339884]]}}], "superlattice": {"thicknesses_A": {"K₀.₅Na₀.₅NbO₃": 21.8, "SrZrO₃": 27.5}, "atoms_held": [1, 3, 6, 8, 11, 14, 17, 20, 23, 26, 29, 31, 34, 36, 39, 42, 45, 48, 51, 53, 56, 59, 63, 66, 70, 73, 76, 79, 82, 85, 89, 92, 95, 98, 102, 105, 108, 111, 115, 118], "structure_before_relaxing_A": {"symbols": ["O", "O", "O", "O", "O", "O", "O", "O", "O", "O", "O", "O", "O", "O", "O", "O", "O", "O", "O", "O", "O", "O", "O", "O", "O", "O", "O", "O", "O", "O", "O", "O", "O", "Nb", "Nb", "Nb", "Nb", "Nb", "Nb", "Nb", "Nb", "Nb", "Nb", "Nb", "K", "K", "K", "Na", "Na", "Na", "K", "K", "Na", "Na", "Na", "O", "O", "O", "O", "O", "O", "O", "O", "O", "O", "O", "O", "O", "O", "O", "O", "O", "O", "O", "O", "O", "O", "O", "O", "O", "O", "O", "O", "O", "O", "O", "O", "O", "O", "O", "O", "O", "O", "O", "Zr", "Zr", "Zr", "Zr", "Zr", "Zr", "Zr", "Zr", "Zr", "Zr", "Zr", "Zr", "Zr", "Sr", "Sr", "Sr", "Sr", "Sr", "Sr", "Sr", "Sr", "Sr", "Sr", "Sr", "Sr", "Sr"], "cell": [[5.649, 0.0, 0.0], [0.0, 5.649, 0.0], [0.0, -0.055582, 49.273751]], "positions": [[1.400208, 1.368694, 49.273713], [1.400208, 1.424275, 7.927569], [1.400208, 1.424275, 15.855176], [4.249353, 1.424836, 7.92767], [4.249353, 1.424836, 15.855277], [1.399647, 4.168583, 49.273688], [1.399647, 4.224164, 7.927544], [1.399647, 4.224164, 15.855151], [4.248792, 4.224725, 7.927645], [4.248792, 4.224725, 15.855252], [0.000103, -0.000294, 1.981902], [0.000103, -0.000294, 9.909509], [0.000103, -0.000294, 17.837116], [2.824524, 2.824772, 1.981902], [2.824524, 2.824772, 9.909509], [2.824524, 2.824772, 17.837116], [1.400208, 1.424275, 3.963841], [1.400208, 1.424275, 11.891448], [1.400208, 1.424275, 19.819055], [4.249353, 1.424836, 3.96374], [4.249353, 1.424836, 11.891347], [4.249353, 1.424836, 19.818954], [1.399647, 4.224164, 3.963867], [1.399647, 4.224164, 11.891474], [1.399647, 4.224164, 19.819081], [4.248792, 4.224725, 3.963766], [4.248792, 4.224725, 11.891373], [4.248792, 4.224725, 19.81898], [5.648897, 0.000294, 5.945705], [5.648897, 0.000294, 13.873312], [2.824476, 2.824228, 5.945705], [2.824476, 2.824228, 13.873312], [2.824476, 2.824228, 21.800919], [-0.0, -0.0, -0.0], [-0.0, -0.0, 7.927607], [-0.0, -0.0, 15.855214], [2.8245, 2.8245, 7.927607], [2.8245, 2.8245, 15.855214], [-0.0, -0.0, 3.963804], [-0.0, -0.0, 11.891411], [-0.0, -0.0, 19.819018], [2.8245, 2.8245, 3.963804], [2.8245, 2.8245, 11.891411], [2.8245, 2.8245, 19.819018], [2.824548, 3.3e-05, 1.981902], [2.824548, 3.3e-05, 9.909509], [2.824548, 3.3e-05, 17.837116], [0.000844, 2.824302, 1.981902], [0.000844, 2.824302, 9.909509], [0.000844, 2.824302, 17.837116], [2.824452, -3.3e-05, 5.945705], [2.824452, -3.3e-05, 13.873312], [5.648156, 2.824698, 5.945705], [5.648156, 2.824698, 13.873312], [5.648156, 2.824698, 21.800919], [1.048675, 1.771653, 23.849103], [1.048675, 1.754551, 32.302282], [1.048675, 1.737449, 40.755461], [3.873175, 1.044297, 23.979324], [3.873175, 1.027195, 32.432503], [3.873175, 1.010093, 40.885682], [3.873175, 1.048572, 0.06511], [1.775825, 4.596153, 23.849103], [1.775825, 4.579051, 32.302282], [1.775825, 4.561949, 40.755461], [4.600325, 3.868797, 23.979324], [4.600325, 3.851695, 32.432503], [4.600325, 3.834593, 40.885682], [4.600325, 3.873072, 0.06511], [0.105214, -0.008551, 26.027509], [0.105214, -0.025653, 34.480688], [0.105214, -0.042755, 42.933867], [2.719286, 2.815949, 26.027509], [2.719286, 2.798847, 34.480688], [2.719286, 2.781745, 42.933867], [1.775825, 1.035746, 28.205914], [1.775825, 1.018644, 36.659093], [1.775825, 1.001542, 45.112272], [4.600325, 1.763102, 28.075693], [4.600325, 1.746, 36.528872], [4.600325, 1.728898, 44.982051], [1.048675, 3.860246, 28.205914], [1.048675, 3.843144, 36.659093], [1.048675, 3.826042, 45.112272], [3.873175, 4.587602, 28.075693], [3.873175, 4.5705, 36.528872], [3.873175, 4.553398, 44.982051], [5.543786, -0.0, 21.800919], [5.543786, -0.017102, 30.254098], [5.543786, -0.034204, 38.707277], [5.543786, -0.051306, 47.160456], [2.929714, 2.807398, 30.254098], [2.929714, 2.790296, 38.707277], [2.929714, 2.773194, 47.160456], [-0.0, -0.004275, 23.914214], [-0.0, -0.021377, 32.367393], [-0.0, -0.038479, 40.820572], [2.8245, 2.820225, 23.914214], [2.8245, 2.803123, 32.367393], [2.8245, 2.786021, 40.820572], [2.8245, 2.8245, 0.0], [-0.0, -0.012826, 28.140803], [-0.0, -0.029928, 36.593982], [-0.0, -0.04703, 45.047161], [2.8245, 2.811674, 28.140803], [2.8245, 2.794572, 36.593982], [2.8245, 2.77747, 45.047161], [2.801617, -0.008551, 26.027509], [2.801617, -0.025653, 34.480688], [2.801617, -0.042755, 42.933867], [0.022883, 2.815949, 26.027509], [0.022883, 2.798847, 34.480688], [0.022883, 2.781745, 42.933867], [2.847383, -0.0, 21.800919], [2.847383, -0.017102, 30.254098], [2.847383, -0.034204, 38.707277], [2.847383, -0.051306, 47.160456], [5.626117, 2.807398, 30.254098], [5.626117, 2.790296, 38.707277], [5.626117, 2.773194, 47.160456]]}, "structure_after_relaxing_A": {"symbols": ["O", "O", "O", "O", "O", "O", "O", "O", "O", "O", "O", "O", "O", "O", "O", "O", "O", "O", "O", "O", "O", "O", "O", "O", "O", "O", "O", "O", "O", "O", "O", "O", "O", "Nb", "Nb", "Nb", "Nb", "Nb", "Nb", "Nb", "Nb", "Nb", "Nb", "Nb", "K", "K", "K", "Na", "Na", "Na", "K", "K", "Na", "Na", "Na", "O", "O", "O", "O", "O", "O", "O", "O", "O", "O", "O", "O", "O", "O", "O", "O", "O", "O", "O", "O", "O", "O", "O", "O", "O", "O", "O", "O", "O", "O", "O", "O", "O", "O", "O", "O", "O", "O", "O", "Zr", "Zr", "Zr", "Zr", "Zr", "Zr", "Zr", "Zr", "Zr", "Zr", "Zr", "Zr", "Zr", "Sr", "Sr", "Sr", "Sr", "Sr", "Sr", "Sr", "Sr", "Sr", "Sr", "Sr", "Sr", "Sr"], "cell": [[5.649, 0.0, 0.0], [0.0, 5.649, 0.0], [0.0, -0.055582, 49.273751]], "positions": [[1.216099, 1.469177, 49.024017], [1.400208, 1.424275, 7.927569], [1.366789, 1.419121, 15.869476], [4.249353, 1.424836, 7.92767], [4.221426, 1.424892, 15.882379], [1.594959, 4.397122, 49.064526], [1.399647, 4.224164, 7.927544], [1.363927, 4.212656, 15.82256], [4.248792, 4.224725, 7.927645], [4.213186, 4.228654, 15.847034], [0.054513, 0.011694, 1.946765], [0.000103, -0.000294, 9.909509], [-0.005157, -0.070315, 17.842215], [2.731221, 2.772959, 2.028212], [2.824524, 2.824772, 9.909509], [2.713018, 2.867783, 17.838795], [1.401321, 1.396911, 4.014109], [1.400208, 1.424275, 11.891448], [1.569184, 1.229134, 19.817711], [4.251195, 1.40555, 3.954186], [4.249353, 1.424836, 11.891347], [4.380206, 1.57454, 19.718641], [1.384601, 4.205849, 3.980796], [1.399647, 4.224164, 11.891474], [1.247654, 4.089179, 19.925386], [4.250104, 4.208103, 3.916444], [4.248792, 4.224725, 11.891373], [4.049437, 4.402615, 19.901208], [5.629548, -0.051428, 5.941056], [5.648897, 0.000294, 13.873312], [2.841077, 2.82212, 5.9553], [2.824476, 2.824228, 13.873312], [2.805361, 2.688765, 21.756506], [0.005498, -0.011742, -0.023053], [0.0, 0.0, 7.927607], [0.132287, -0.011584, 15.86036], [2.8245, 2.8245, 7.927607], [2.960681, 2.825818, 15.860775], [0.004769, 0.155177, 3.975124], [0.0, 0.0, 11.891411], [0.151674, -0.0271, 19.836587], [2.820312, 2.968637, 3.953969], [2.8245, 2.8245, 11.891411], [2.989072, 2.824879, 19.827133], [2.831217, 0.034183, 1.984393], [2.824548, 3.3e-05, 9.909509], [2.906541, 0.006334, 17.804756], [0.029796, 3.009959, 2.097587], [0.000844, 2.824302, 9.909509], [0.248591, 2.796962, 17.804431], [2.826176, 0.038606, 5.959467], [2.824452, -3.3e-05, 13.873312], [5.646244, 2.975552, 5.991973], [5.648156, 2.824698, 13.873312], [5.808705, 2.775729, 21.949231], [1.112054, 1.729423, 24.000138], [1.048675, 1.754551, 32.302282], [1.04806, 1.735568, 40.743652], [3.906681, 1.050069, 24.007985], [3.873175, 1.027195, 32.432503], [3.872375, 1.005442, 40.87189], [4.089202, 1.137621, -0.174709], [1.802955, 4.594935, 23.800889], [1.775825, 4.579051, 32.302282], [1.772929, 4.556112, 40.764041], [4.608756, 3.882, 23.830758], [4.600325, 3.851695, 32.432503], [4.59707, 3.836201, 40.901782], [4.547669, 4.000744, 0.001871], [0.054956, -0.134033, 26.013029], [0.105214, -0.025653, 34.480688], [0.116562, -0.00669, 42.937898], [2.811457, 2.930916, 26.012331], [2.719286, 2.798847, 34.480688], [2.724087, 2.731907, 42.930371], [1.764659, 1.052832, 28.120668], [1.775825, 1.018644, 36.659093], [1.767775, 1.004185, 45.15414], [4.597833, 1.75991, 28.03838], [4.600325, 1.746, 36.528872], [4.602666, 1.717248, 45.018394], [1.049317, 3.859783, 28.21416], [1.048675, 3.843144, 36.659093], [1.05067, 3.8178, 45.080179], [3.860396, 4.606123, 28.148433], [3.873175, 4.5705, 36.528872], [3.874349, 4.550892, 44.929302], [5.570774, 0.139491, 21.762404], [5.57972, 0.01467, 30.248175], [5.543786, -0.034204, 38.707277], [5.544589, -0.150611, 47.17312], [2.922116, 2.76303, 30.247957], [2.929714, 2.790296, 38.707277], [2.955172, 2.847903, 47.137984], [0.027907, -0.010131, 23.912681], [0.0, -0.021377, 32.367393], [-0.000592, -0.038609, 40.822209], [2.854846, 2.823199, 23.91437], [2.8245, 2.803123, 32.367393], [2.824087, 2.781273, 40.819627], [2.84308, 2.822321, -0.036999], [-0.004113, -0.017545, 28.131566], [0.0, -0.029928, 36.593982], [-0.000113, -0.059822, 45.051022], [2.830481, 2.824637, 28.131799], [2.8245, 2.794572, 36.593982], [2.830802, 2.773712, 45.041505], [2.813307, -0.013538, 26.01465], [2.801617, -0.025653, 34.480688], [2.793647, -0.034651, 42.926959], [0.014294, 2.835908, 25.996728], [0.022883, 2.798847, 34.480688], [0.019544, 2.766224, 42.939551], [2.926645, 0.024193, 21.861361], [2.825771, 0.008772, 30.246872], [2.847383, -0.034204, 38.707277], [2.842077, -0.075807, 47.149745], [5.622319, 2.801644, 30.247771], [5.626117, 2.790296, 38.707277], [5.644699, 2.772082, 47.173005]]}}, "run_times": ["r²SCAN relaxation of a strained layer in the DFT code, 4 runs (20 atoms): 30 to 65 s each on 16 vCPUs (AMD EPYC, Intel Xeon).", "r²SCAN bands and permittivity of a strained layer in the DFT code, 2 runs (20 atoms): 56 to 85 s each on 16 vCPUs (AMD EPYC, Intel Xeon).", "r²SCAN, HSE06, dielectric-dependent hybrid and spin–orbit levels of a strained layer in the DFT code, 2 runs (20 atoms): 122 to 218 s each on 16 vCPUs (AMD EPYC, Intel Xeon).", "r²SCAN relaxation of the superlattice (120 atoms): 441 s on 16 vCPUs (Intel Xeon)."]}